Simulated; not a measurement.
{"series": "Fluorite oxides with 1 C on cation sites, in a cell of 32 formula units, stress-free", "what_changes": "the host", "about": "These values are gathered from the members' own records, and the series may have further members that aren't given here. A pair of members is compared in the methods that have both. The methods disagree on it if two put it in opposite orders, each by more than any stated margin, and it's otherwise too close to tell if one is within that margin. Signs are counted likewise. A percentage is null where the mean size is within the margin. Agreement between methods doesn't show that they're right.", "quantities": [{"quantity": "the monoclinic (P2₁/c) phase's energy over the polar phase's, in meV per formula unit", "methods_and_checks": ["DFT, from structures that the learned potential PET-MAD proposed. Each semilocal functional has its own relaxations, and any other method is a single point on those of r²SCAN+rVV10. The nearest checks against measurements follow, for r²SCAN+rVV10. The tetragonal phase's energy over the monoclinic's at 0 K, against the heats of that change in hot HfO2 and ZrO2: 28% too high on 2 values (mark 30%); the change is 98% off. This missed our marks. Whether the dopants with which one lab found a high remanent polarisation (Y, La, Sr, Ba, Nd, Sm and Er) favour polar over monoclinic HfO2, at 6.25%, more than those with a low one (Al, Ga, In, Mg, Co and Ni): 42 of 42 pairs go the right way. This met our marks. The order within either group wasn't tested. Which way HfO2's phases move with more Y, Sr, Ba, Mg or Ce, against experiment: 5 of 6 go the right way. This met our marks. The wrong one is Mg's."], "members": [{"member": "Hf0.5Zr0.5O2", "r²SCAN+rVV10": -40.3, "r²SCAN": -57.6, "PBEsol": -57.5, "LDA": -45.2, "HSE06": -70.0}, {"member": "HfO2", "r²SCAN+rVV10": -45.9, "r²SCAN": -63.6, "PBEsol": -62.1, "LDA": -50.6, "HSE06": -73.5}, {"member": "ZrO2", "r²SCAN+rVV10": -35.7, "r²SCAN": -52.4, "PBEsol": -54.0, "LDA": -40.5, "HSE06": -66.9}], "agreement": {"margin": 2.0, "all methods": {"on_each_member's_sign": {"agree": 3, "disagree": 0}, "on_each_pair's_order": {"agree": 3, "disagree": 0}}, "r²SCAN against r²SCAN+rVV10": {"on_each_member's_sign": {"agree": 3, "disagree": 0}, "on_each_pair's_order": {"agree": 3, "disagree": 0}, "mean_difference": -17.2, "mean_absolute_difference_as_percent_of_the_mean_size": 42.4, "mean_absolute_difference_in_changes_between_members_as_percent_of_their_mean_size": 9.8}, "PBEsol against r²SCAN+rVV10": {"on_each_member's_sign": {"agree": 3, "disagree": 0}, "on_each_pair's_order": {"agree": 3, "disagree": 0}, "mean_difference": -17.2, "mean_absolute_difference_as_percent_of_the_mean_size": 42.4, "mean_absolute_difference_in_changes_between_members_as_percent_of_their_mean_size": 20.6}, "LDA against r²SCAN+rVV10": {"on_each_member's_sign": {"agree": 3, "disagree": 0}, "on_each_pair's_order": {"agree": 3, "disagree": 0}, "mean_difference": -4.8, "mean_absolute_difference_as_percent_of_the_mean_size": 11.8, "mean_absolute_difference_in_changes_between_members_as_percent_of_their_mean_size": 2.0}, "HSE06 against r²SCAN+rVV10": {"on_each_member's_sign": {"agree": 3, "disagree": 0}, "on_each_pair's_order": {"agree": 3, "disagree": 0}, "mean_difference": -29.5, "mean_absolute_difference_as_percent_of_the_mean_size": 72.6, "mean_absolute_difference_in_changes_between_members_as_percent_of_their_mean_size": 35.3}}}, {"quantity": "the tetragonal (P4₂/nmc) phase's energy over the polar phase's, in meV per formula unit", "methods_and_checks": ["DFT, from structures that the learned potential PET-MAD proposed. Each semilocal functional has its own relaxations, and any other method is a single point on those of r²SCAN+rVV10. The nearest checks against measurements follow, for r²SCAN+rVV10. The tetragonal phase's energy over the monoclinic's at 0 K, against the heats of that change in hot HfO2 and ZrO2: 28% too high on 2 values (mark 30%); the change is 98% off. This missed our marks. Whether the dopants with which one lab found a high remanent polarisation (Y, La, Sr, Ba, Nd, Sm and Er) favour polar over monoclinic HfO2, at 6.25%, more than those with a low one (Al, Ga, In, Mg, Co and Ni): 42 of 42 pairs go the right way. This met our marks. The order within either group wasn't tested. Which way HfO2's phases move with more Y, Sr, Ba, Mg or Ce, against experiment: 5 of 6 go the right way. This met our marks. The wrong one is Mg's."], "members": [{"member": "Hf0.5Zr0.5O2", "note": "Its own record lists a doubt. The cell that is listed as tetragonal is so only on average. It has distorted with the cell's own period, and only 55% of the Hf and Zr that could have eight bonds keep them. An undistorted tetragonal phase would lie higher.", "r²SCAN+rVV10": 38.8, "r²SCAN": 38.4, "PBEsol": 37.4, "LDA": 30.9, "HSE06": 37.1}, {"member": "HfO2", "note": "Its own record lists a doubt. The cell that is listed as tetragonal is so only on average. It has distorted with the cell's own period, and only 52% of the Hf and Zr that could have eight bonds keep them. An undistorted tetragonal phase would lie higher.", "r²SCAN+rVV10": 53.9, "r²SCAN": 52.3, "PBEsol": 49.4, "LDA": 47.6, "HSE06": 47.7}, {"member": "ZrO2", "r²SCAN+rVV10": 22.4, "r²SCAN": 26.8, "PBEsol": 24.0, "LDA": 8.5, "HSE06": 28.3}], "agreement": {"margin": 2.0, "all methods": {"on_each_member's_sign": {"agree": 3, "disagree": 0}, "on_each_pair's_order": {"agree": 3, "disagree": 0}}, "r²SCAN against r²SCAN+rVV10": {"on_each_member's_sign": {"agree": 3, "disagree": 0}, "on_each_pair's_order": {"agree": 3, "disagree": 0}, "mean_difference": 0.8, "mean_absolute_difference_as_percent_of_the_mean_size": 5.6, "mean_absolute_difference_in_changes_between_members_as_percent_of_their_mean_size": 19.0}, "PBEsol against r²SCAN+rVV10": {"on_each_member's_sign": {"agree": 3, "disagree": 0}, "on_each_pair's_order": {"agree": 3, "disagree": 0}, "mean_difference": -1.43, "mean_absolute_difference_as_percent_of_the_mean_size": 6.5, "mean_absolute_difference_in_changes_between_members_as_percent_of_their_mean_size": 19.4}, "LDA against r²SCAN+rVV10": {"on_each_member's_sign": {"agree": 3, "disagree": 0}, "on_each_pair's_order": {"agree": 3, "disagree": 0}, "mean_difference": -9.37, "mean_absolute_difference_as_percent_of_the_mean_size": 24.4, "mean_absolute_difference_in_changes_between_members_as_percent_of_their_mean_size": 24.1}, "HSE06 against r²SCAN+rVV10": {"on_each_member's_sign": {"agree": 3, "disagree": 0}, "on_each_pair's_order": {"agree": 3, "disagree": 0}, "mean_difference": -0.667, "mean_absolute_difference_as_percent_of_the_mean_size": 12.0, "mean_absolute_difference_in_changes_between_members_as_percent_of_their_mean_size": 38.4}}}, {"quantity": "the polar phase's gap, in eV", "methods_and_checks": ["DFT, from structures that the learned potential PET-MAD proposed. Each semilocal functional has its own relaxations, and any other method is a single point on those of r²SCAN+rVV10. The gap counts a defect's level. The nearest checks against measurements follow. The HSE06 gap, against a film of Hf0.5Zr0.5O2: 6% too high on 1 value (mark 10%). This met our marks."], "members": [{"member": "Hf0.5Zr0.5O2", "r²SCAN+rVV10": 4.18, "r²SCAN": 4.21, "PBEsol": 3.64, "LDA": 3.6, "HSE06": 5.31}, {"member": "HfO2", "r²SCAN+rVV10": 4.38, "r²SCAN": 4.42, "PBEsol": 3.82, "LDA": 3.73, "HSE06": 5.54}, {"member": "ZrO2", "r²SCAN+rVV10": 4.11, "r²SCAN": 4.14, "PBEsol": 3.59, "LDA": 3.55, "HSE06": 5.23}], "agreement": {"margin": 0.03, "all methods": {"on_each_member's_sign": {"agree": 3, "disagree": 0}, "on_each_pair's_order": {"agree": 3, "disagree": 0}}, "r²SCAN against r²SCAN+rVV10": {"on_each_member's_sign": {"agree": 3, "disagree": 0}, "on_each_pair's_order": {"agree": 3, "disagree": 0}, "mean_difference": 0.0333, "mean_absolute_difference_as_percent_of_the_mean_size": 0.8, "mean_absolute_difference_in_changes_between_members_as_percent_of_their_mean_size": 3.7}, "PBEsol against r²SCAN+rVV10": {"on_each_member's_sign": {"agree": 3, "disagree": 0}, "on_each_pair's_order": {"agree": 3, "disagree": 0}, "mean_difference": -0.54, "mean_absolute_difference_as_percent_of_the_mean_size": 12.8, "mean_absolute_difference_in_changes_between_members_as_percent_of_their_mean_size": 14.8}, "LDA against r²SCAN+rVV10": {"on_each_member's_sign": {"agree": 3, "disagree": 0}, "on_each_pair's_order": {"agree": 3, "disagree": 0}, "mean_difference": -0.597, "mean_absolute_difference_as_percent_of_the_mean_size": 14.1, "mean_absolute_difference_in_changes_between_members_as_percent_of_their_mean_size": 33.3}, "HSE06 against r²SCAN+rVV10": {"on_each_member's_sign": {"agree": 3, "disagree": 0}, "on_each_pair's_order": {"agree": 3, "disagree": 0}, "mean_difference": 1.14, "mean_absolute_difference_as_percent_of_the_mean_size": 26.9, "mean_absolute_difference_in_changes_between_members_as_percent_of_their_mean_size": 14.8}}}, {"quantity": "the barrier to uniform reversal by the tetragonal structure, in meV per formula unit", "methods_and_checks": ["DFT, from structures that the learned potential PET-MAD proposed. Each semilocal functional has its own relaxations, and any other method is a single point on those of r²SCAN+rVV10. A barrier is its top over the starting state, so it leaves out the larger climb from any lower structure on the way. Barriers have no measured values. The nearest checks against measurements follow, for r²SCAN+rVV10. The steepest slope of a uniform reversal's energy against its polarisation, on the route where it's least, against the coercive fields along c of (111) HfO2 films with Ce, Y or Zr: 7.7 times as large on 5 values (mark 50%). This missed our marks. Films switch by nuclei and moving walls."], "members": [{"member": "Hf0.5Zr0.5O2", "r²SCAN+rVV10": 89.5, "r²SCAN": 89.0, "PBEsol": 82.6, "LDA": 85.3, "HSE06": 89.8}, {"member": "HfO2", "r²SCAN+rVV10": 105.4, "r²SCAN": 104.1, "PBEsol": 96.4, "LDA": 96.2, "HSE06": 99.0}, {"member": "ZrO2", "r²SCAN+rVV10": 80.2, "r²SCAN": 78.6, "PBEsol": 80.3, "LDA": 84.3, "HSE06": 84.1}], "agreement": {"margin": 2.0, "all methods": {"on_each_member's_sign": {"agree": 3, "disagree": 0}, "on_each_pair's_order": {"agree": 2, "disagree": 0, "too_close_to_tell": 1}}, "r²SCAN against r²SCAN+rVV10": {"on_each_member's_sign": {"agree": 3, "disagree": 0}, "on_each_pair's_order": {"agree": 3, "disagree": 0}, "mean_difference": -1.13, "mean_absolute_difference_as_percent_of_the_mean_size": 1.2, "mean_absolute_difference_in_changes_between_members_as_percent_of_their_mean_size": 4.4}, "PBEsol against r²SCAN+rVV10": {"on_each_member's_sign": {"agree": 3, "disagree": 0}, "on_each_pair's_order": {"agree": 3, "disagree": 0}, "mean_difference": -5.27, "mean_absolute_difference_as_percent_of_the_mean_size": 5.8, "mean_absolute_difference_in_changes_between_members_as_percent_of_their_mean_size": 36.1}, "LDA against r²SCAN+rVV10": {"on_each_member's_sign": {"agree": 3, "disagree": 0}, "on_each_pair's_order": {"agree": 2, "disagree": 0, "too_close_to_tell": 1}, "mean_difference": -3.1, "mean_absolute_difference_as_percent_of_the_mean_size": 6.4, "mean_absolute_difference_in_changes_between_members_as_percent_of_their_mean_size": 52.8}, "HSE06 against r²SCAN+rVV10": {"on_each_member's_sign": {"agree": 3, "disagree": 0}, "on_each_pair's_order": {"agree": 3, "disagree": 0}, "mean_difference": -0.733, "mean_absolute_difference_as_percent_of_the_mean_size": 3.9, "mean_absolute_difference_in_changes_between_members_as_percent_of_their_mean_size": 40.9}}}, {"quantity": "the barrier to uniform reversal across the cation planes, in meV per formula unit", "methods_and_checks": ["DFT, from structures that the learned potential PET-MAD proposed. Each semilocal functional has its own relaxations, and any other method is a single point on those of r²SCAN+rVV10. A barrier is its top over the starting state, so it leaves out the larger climb from any lower structure on the way. Barriers have no measured values. The nearest checks against measurements follow, for r²SCAN+rVV10. The steepest slope of a uniform reversal's energy against its polarisation, on the route where it's least, against the coercive fields along c of (111) HfO2 films with Ce, Y or Zr: 7.7 times as large on 5 values (mark 50%). This missed our marks. Films switch by nuclei and moving walls."], "members": [{"member": "Hf0.5Zr0.5O2", "note": "Its own record lists a doubt. In LDA the band across the cation planes settled on another way than in r²SCAN+rVV10, so its top (159.3 meV per formula unit) isn't counted as this route's barrier.", "r²SCAN+rVV10": 206.0, "r²SCAN": 215.1, "PBEsol": 210.7, "HSE06": 238.9}, {"member": "HfO2", "note": "Its own record lists a doubt. In LDA the band across the cation planes settled on another way than in r²SCAN+rVV10, so its top (170.4 meV per formula unit) isn't counted as this route's barrier.", "r²SCAN+rVV10": 224.2, "r²SCAN": 233.5, "PBEsol": 226.2, "HSE06": 256.2}, {"member": "ZrO2", "note": "Its own record lists a doubt. In LDA the band across the cation planes settled on another way than in r²SCAN+rVV10, so its top (144.4 meV per formula unit) isn't counted as this route's barrier.", "r²SCAN+rVV10": 188.8, "r²SCAN": 198.0, "PBEsol": 195.3, "HSE06": 222.9}], "agreement": {"margin": 2.0, "all methods": {"on_each_member's_sign": {"agree": 3, "disagree": 0}, "on_each_pair's_order": {"agree": 3, "disagree": 0}}, "r²SCAN against r²SCAN+rVV10": {"on_each_member's_sign": {"agree": 3, "disagree": 0}, "on_each_pair's_order": {"agree": 3, "disagree": 0}, "mean_difference": 9.2, "mean_absolute_difference_as_percent_of_the_mean_size": 4.5, "mean_absolute_difference_in_changes_between_members_as_percent_of_their_mean_size": 0.6}, "PBEsol against r²SCAN+rVV10": {"on_each_member's_sign": {"agree": 3, "disagree": 0}, "on_each_pair's_order": {"agree": 3, "disagree": 0}, "mean_difference": 4.4, "mean_absolute_difference_as_percent_of_the_mean_size": 2.1, "mean_absolute_difference_in_changes_between_members_as_percent_of_their_mean_size": 12.7}, "HSE06 against r²SCAN+rVV10": {"on_each_member's_sign": {"agree": 3, "disagree": 0}, "on_each_pair's_order": {"agree": 3, "disagree": 0}, "mean_difference": 33.0, "mean_absolute_difference_as_percent_of_the_mean_size": 16.0, "mean_absolute_difference_in_changes_between_members_as_percent_of_their_mean_size": 5.9}}}, {"quantity": "the barrier on the lowest free path found, in meV per formula unit", "methods_and_checks": ["DFT, from structures that the learned potential PET-MAD proposed. Each semilocal functional has its own relaxations, and any other method is a single point on those of r²SCAN+rVV10. A barrier is its top over the starting state, so it leaves out the larger climb from any lower structure on the way. On a free path the rows of atoms needn't reverse in step, so its barrier depends on the cell's size. The main method is r²SCAN+rVV10. The other methods have only the saddle that is highest in the main one. Barriers have no measured values. The nearest checks against measurements follow, for r²SCAN+rVV10. The steepest slope of a uniform reversal's energy against its polarisation, on the route where it's least, against the coercive fields along c of (111) HfO2 films with Ce, Y or Zr: 7.7 times as large on 5 values (mark 50%). This missed our marks. Films switch by nuclei and moving walls."], "members": [{"member": "Hf0.5Zr0.5O2", "r²SCAN+rVV10": 70.1, "r²SCAN": 64.5, "PBEsol": 65.2, "LDA": 70.9, "HSE06": 62.5}, {"member": "HfO2", "r²SCAN+rVV10": 70.0, "r²SCAN": 72.5, "PBEsol": 71.5, "LDA": 75.0}, {"member": "ZrO2", "r²SCAN+rVV10": 64.9, "r²SCAN": 58.8, "PBEsol": 61.5, "LDA": 68.8, "HSE06": 56.9}]}, {"quantity": "the polarisation that reverses by the tetragonal structure, in μC/cm²", "methods_and_checks": ["DFT, from structures that the learned potential PET-MAD proposed. Each semilocal functional has its own relaxations, and any other method is a single point on those of r²SCAN+rVV10. The nearest checks against measurements follow, for r²SCAN+rVV10. The polarisation by the tetragonal route, against spontaneous ones inferred from Y-doped HfO2 films: 12% off on 3 values (mark 20%). This met our marks. That polarisation, against √3 times the remanent one of (111) HfO2 films with Ce, Y or Zr: 2.1 times as large on 5 values (mark 20%); the changes are 46% off; 2 of 2 go the right way. This missed our marks. A remanent value counts only the part of a film that is polar and switches."], "members": [{"member": "Hf0.5Zr0.5O2", "r²SCAN+rVV10": 51.4, "r²SCAN": 49.8, "PBEsol": 52.0, "LDA": 53.9}, {"member": "HfO2", "r²SCAN+rVV10": 51.8, "r²SCAN": 50.1, "PBEsol": 52.0, "LDA": 54.3}, {"member": "ZrO2", "r²SCAN+rVV10": 51.1, "r²SCAN": 49.4, "PBEsol": 51.8, "LDA": 53.4}], "agreement": {"margin": 0.3, "all methods": {"on_each_member's_sign": {"agree": 3, "disagree": 0}, "on_each_pair's_order": {"agree": 0, "disagree": 0, "too_close_to_tell": 3}}, "r²SCAN against r²SCAN+rVV10": {"on_each_member's_sign": {"agree": 3, "disagree": 0}, "on_each_pair's_order": {"agree": 1, "disagree": 0, "too_close_to_tell": 2}, "mean_difference": -1.67, "mean_absolute_difference_as_percent_of_the_mean_size": 3.2, "mean_absolute_difference_in_changes_between_members_as_percent_of_their_mean_size": 14.3}, "PBEsol against r²SCAN+rVV10": {"on_each_member's_sign": {"agree": 3, "disagree": 0}, "on_each_pair's_order": {"agree": 0, "disagree": 0, "too_close_to_tell": 3}, "mean_difference": 0.5, "mean_absolute_difference_as_percent_of_the_mean_size": 1.0, "mean_absolute_difference_in_changes_between_members_as_percent_of_their_mean_size": 71.4}, "LDA against r²SCAN+rVV10": {"on_each_member's_sign": {"agree": 3, "disagree": 0}, "on_each_pair's_order": {"agree": 2, "disagree": 0, "too_close_to_tell": 1}, "mean_difference": 2.43, "mean_absolute_difference_as_percent_of_the_mean_size": 4.7, "mean_absolute_difference_in_changes_between_members_as_percent_of_their_mean_size": 28.6}}}, {"quantity": "the polarisation that reverses across the cation planes, in μC/cm²", "methods_and_checks": ["DFT, from structures that the learned potential PET-MAD proposed. Each semilocal functional has its own relaxations, and any other method is a single point on those of r²SCAN+rVV10. The nearest checks against measurements follow, for r²SCAN+rVV10. The polarisation by the tetragonal route, against spontaneous ones inferred from Y-doped HfO2 films: 12% off on 3 values (mark 20%). This met our marks. That polarisation, against √3 times the remanent one of (111) HfO2 films with Ce, Y or Zr: 2.1 times as large on 5 values (mark 20%); the changes are 46% off; 2 of 2 go the right way. This missed our marks. A remanent value counts only the part of a film that is polar and switches."], "members": [{"member": "Hf0.5Zr0.5O2", "r²SCAN+rVV10": 69.6, "r²SCAN": 70.5, "PBEsol": 69.3, "LDA": 69.4}, {"member": "HfO2", "r²SCAN+rVV10": 70.1, "r²SCAN": 71.2, "PBEsol": 70.0, "LDA": 69.9}, {"member": "ZrO2", "r²SCAN+rVV10": 68.9, "r²SCAN": 70.0, "PBEsol": 68.8, "LDA": 69.0}], "agreement": {"margin": 0.3, "all methods": {"on_each_member's_sign": {"agree": 3, "disagree": 0}, "on_each_pair's_order": {"agree": 3, "disagree": 0}}, "r²SCAN against r²SCAN+rVV10": {"on_each_member's_sign": {"agree": 3, "disagree": 0}, "on_each_pair's_order": {"agree": 3, "disagree": 0}, "mean_difference": 1.03, "mean_absolute_difference_as_percent_of_the_mean_size": 1.5, "mean_absolute_difference_in_changes_between_members_as_percent_of_their_mean_size": 16.7}, "PBEsol against r²SCAN+rVV10": {"on_each_member's_sign": {"agree": 3, "disagree": 0}, "on_each_pair's_order": {"agree": 3, "disagree": 0}, "mean_difference": -0.167, "mean_absolute_difference_as_percent_of_the_mean_size": 0.2, "mean_absolute_difference_in_changes_between_members_as_percent_of_their_mean_size": 16.7}, "LDA against r²SCAN+rVV10": {"on_each_member's_sign": {"agree": 3, "disagree": 0}, "on_each_pair's_order": {"agree": 3, "disagree": 0}, "mean_difference": -0.1, "mean_absolute_difference_as_percent_of_the_mean_size": 0.2, "mean_absolute_difference_in_changes_between_members_as_percent_of_their_mean_size": 25.0}}}]}